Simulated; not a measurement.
{"step": "SiI2OC(CH3)(CHC(CH3)(O))* → acac* + SiI2*", "abbreviations": {"acac": "acetylacetonate, C5H7O2"}, "face": "IrSi(011)", "about": "Part of a network of reactions for the thermal atomic layer deposition of IrSi on itself. The slab was cut from the crystal at rev-vdW-DF2's lattice (a = 5.556, b = 3.295, c = 6.265 Å), and is 7.4 Å thick, with its lowest 50% of atoms held and Si outermost. In rev-vdW-DF2 it had the lowest surface energy, by only 1 to 3%, of 38 endings of 9 low-index faces that aren't polar, each in its smallest cell, at chemical potentials midway between those of the film's equilibria with its two neighbouring solids. In rev-vdW-DF2's tests of this slab with Cl, CO and an adatom, a finer k-mesh than the energies' moved an energy of adsorption by up to 0.03 eV (1.6%), and more held layers by 0.07 eV (4.1%), where the percentages are of those energies' mean size.", "method": "Plane-wave PAW DFT in our DFT code. rev-vdW-DF2 made the structures and vibrations, from starts that learned potentials proposed, and r²SCAN+rVV10, optB88-vdW and RPBE are single points on those structures. optB88-vdW is close kin to rev-vdW-DF2, so their agreement shows little, and RPBE has no dispersion, so it binds large fragments too weakly. A star marks what is adsorbed. Each fragment is alone in its cell on a clean face, where a film that grows is crowded and rough. Energies are electronic, with no zero-point energy unless they say so. The slab is Ir48Si48, with its lowest 48 atoms held, in a cell of 1.57 nm² by 27.5 Å, with a dipole correction. Its k-mesh is 2×2 shifted for structures and 2×2 shifted for energies, which are extrapolated from a Gaussian smearing of 0.2 eV. Each energy had a search for lower electronic states. rev-vdW-DF2's also tested for a magnet, and the other methods have spin only where it found one. Wavenumbers are with the slab held still, so by the reduced mass the stretch of a bond to one of its atoms is too low, by up to about half where that atom is much the lighter. Reactants and products are each at their lowest found, and apart, from runs that aren't among those timed here. Atoms count as bonded within 1.22 times the sum of their covalent radii plus 0.1 Å, and hollows of different stacking aren't told apart.", "search": "The learned potential PET-MAD began 18 scans and 40 guesses with the bonds half made, and refined the lowest, which it also tried at 24 other places. Another learned potential climbed from 32 copies of the lowest tops. DFT tried 4 of the lowest paths, and a lower one may exist. Moves between sites and conformers are taken to be faster than the step. One calculator jumped between all these structures, which is the likely cause of any warning on its trajectory's energy.", "known_errors": ["Against 15 barriers of small molecules on Ru, Rh, Ir and NiAl, derived from measurements (three are those of functionals that match molecular beams, one of them RPBE), the mean absolute error was 0.41 eV (46% of the mean size) in rev-vdW-DF2, 0.50 (55%) in r²SCAN+rVV10, 0.35 (39%) in optB88-vdW and 0.16 (18%) in RPBE. On average rev-vdW-DF2 put the 7 from the gas 0.56 eV (77%) too low, the 5 splittings on the surface 0.29 eV (31%) too low and the 3 recombinations 0.28 eV (22%) too high. In rev-vdW-DF2, 29 differences between them of over 0.2 eV (0.87 on average) were 58% off, and 86% had the right sign. So rev-vdW-DF2 missed our pass mark (0.2 eV and 25%, with differences under 50% off and 85% right in sign). RPBE met it. Trends between faces are barely tested. No measured case had a halogen, a precursor or a large ligand, or was on Mo or a silicide.", "A random 162 steps were searched again on PET-MAD alone, about three times as hard and from another seed. In rev-vdW-DF2 its top was over 0.1 eV lower (about 14% of a typical barrier) in 24, and that much higher in 11. Only 10 of the lower ones were converged saddles that lead to the products, and those were at most 0.5 eV lower.", "As a test of the program alone, VASP made r²SCAN+rVV10 single points on the same structures for 1099 steps of smaller fragments without spin. Its barriers differed from our DFT code's by a mean 0.004 eV (0.6% of their mean size), and by at most 0.03."], "outcome": "The top is a saddle that was converged on DFT's forces, with a negative curvature along its mode. DFT relaxations from its two sides gave the structures before and after it. Those could stop at 0.05 eV/Å, so either may be a shelf and no true minimum.", "top_above_the_reactants_eV": {"rev-vdW-DF2": 1.16, "r²SCAN+rVV10": 1.37, "optB88-vdW": 1.16, "RPBE": 0.81, "range": "0.56 eV, 50% of their mean size (0.21 eV without RPBE)"}, "reaction_energy_eV": {"rev-vdW-DF2": 0.03, "r²SCAN+rVV10": -0.1, "optB88-vdW": 0.26, "RPBE": -0.04, "range": "0.36 eV, 335% of their mean size (0.36 eV without RPBE)", "signs": "differ"}, "rates": {"about": "By transition-state theory, at kT/h over the highest in free energy of the top and the two sides, with no tunnelling, diffusion or count of equivalent paths. Where two fragments meet, a constant is per site, and is to be multiplied by both coverages. The adsorbate's atoms vibrate harmonically on a rigid slab, with imaginary modes and those under 50 cm⁻¹ raised to that, which understates the entropy of what is loosely bound.", "°C": [200, 300, 400], "forward": {"rev-vdW-DF2_zero_point_change_to_the_top_eV": -0.03, "rev-vdW-DF2_prefactor_over_the_top_at_300_°C_per_s": "3.1e+14", "log10_rate_constant_per_s": {"rev-vdW-DF2": [2.4, 4.6, 6.1], "r²SCAN+rVV10": [0.2, 2.8, 4.6], "optB88-vdW": [2.4, 4.6, 6.1], "RPBE": [6.1, 7.6, 8.7], "range": [5.9, 4.8, 4.1], "range_without_RPBE": [2.2, 1.8, 1.5]}}, "backward": {"rev-vdW-DF2_zero_point_change_to_the_top_eV": -0.02, "rev-vdW-DF2_prefactor_over_the_top_at_300_°C_per_s": "1.0e+15", "log10_rate_constant_per_s": {"rev-vdW-DF2": [3.1, 5.3, 6.8], "r²SCAN+rVV10": [-0.5, 2.3, 4.2], "optB88-vdW": [5.5, 7.3, 8.5], "RPBE": [6.0, 7.6, 8.8], "range": [6.5, 5.3, 4.6], "range_without_RPBE": [6.0, 5.0, 4.3]}}}, "in_rev-vdW-DF2": {"apart": {"SiI2OC(CH3)(CHC(CH3)(O))*": "O to 1 Si; C to 1 Si; Si to 1 Ir; I to 1 Si", "acac*": "C to 1 Ir (×3); O to 1 Si (×2)", "SiI2*": "Si to 2 Ir; I to 1 Si"}, "along_the_path": {"before": {"eV_against_the_top_on_the_structures_mesh": -0.35, "parting_O14–Si15_Å": 1.73, "bonded": "O to 1 Si; Si to 1 Ir; I to 1 Si"}, "top": {"eV_against_the_top_on_the_structures_mesh": 0.0, "parting_O14–Si15_Å": 2.17, "bonded": "O to 1 Si; Si to 2 Ir; I to 1 Ir"}, "after": {"eV_against_the_top_on_the_structures_mesh": -0.92, "parting_O14–Si15_Å": 3.53, "bonded": "O to 1 Si (×2); Si to 2 Ir; I to 1 Ir"}}, "at_the_top": {"bonds_to_the_slab_Å": {"O6–Si(s)": [1.72], "Si15–Ir(s)": [2.31, 2.56], "I16–Ir(s)": [3.03]}, "own_bonds_Å": {"C1–C5": 1.49, "C5–O6": 1.32, "C5–C7": 1.38, "C7–C9": 1.42, "C9–C10": 1.5, "C9–O14": 1.28, "O14–Si15": 2.17, "Si15–I16": 2.61, "Si15–I17": 2.51}, "bader_charge_e": -0.12, "bader_charges_e": {"C1": 0.01, "C5": 0.68, "O6": -1.38, "C7": -0.02, "C9": 0.77, "C10": 0.01, "O14": -1.21, "Si15": 1.45, "I16": -0.28, "I17": -0.4}, "work_function_eV": {"clean": 4.95, "with_it": 4.16}, "d_band_centre_of_the_bonded_atoms_when_clean_eV": -2.12, "largest_move_of_a_slab_atom_Å": 0.19, "wavenumbers_cm-1": "140i 27 29 43 48 53 63 66 91 104 109 119 140 152 175 201 205 285 324 362 423 451 489 522 622 624 801 918 942 997 1006 1012 1017 1175 1247 1331 1341 1346 1403 1408 1415 1426 1470 1548 2901 2922 2981 2984 3051 3053 3110", "structure_Å": "C1 0.00 0.00 3.25; H2 0.36 -0.63 2.41; H3 0.51 -0.29 4.17; H4 -1.08 -0.18 3.34; C5 0.24 1.42 2.88; O6 -0.44 1.88 1.85; C7 1.14 2.22 3.56; H8 1.67 1.77 4.40; C9 1.58 3.51 3.15; C10 2.86 4.06 3.71; H11 3.58 4.17 2.88; H12 3.29 3.43 4.48; H13 2.67 5.08 4.10; O14 1.02 4.24 2.26; Si15 -0.85 4.83 1.31; I16 0.07 7.13 2.14; I17 -2.34 4.21 3.24; Si(s) -0.37 1.81 0.14; Ir(s) -0.16 4.12 -0.77; Ir(s) -2.71 5.20 -0.41; Ir(s) 1.43 6.73 -0.54"}}, "run_times": ["a search for a fragment's poses with the learned potential PET-MAD (113 atoms): 938 s on 16 vCPUs (AMD EPYC).", "a search for a step's saddles with the learned potential PET-MAD (113 atoms): 2,555 s on 16 vCPUs (Intel Xeon).", "rev-vdW-DF2 search for a saddle and its ends in our DFT code, with the learned potential PET-MAD choosing the steps, 2 runs (113 atoms): 688 to 1,674 s each on 16 vCPUs (AMD EPYC).", "rev-vdW-DF2 relaxation of a slab in our DFT code (96 atoms): 55 s on 16 vCPUs (AMD EPYC).", "rev-vdW-DF2 single point on a slab in our DFT code, with a search for lower electronic states, 3 runs (96 to 113 atoms): 26 to 716 s each on 16 vCPUs (AMD EPYC, Intel Xeon).", "r²SCAN+rVV10 single point on a slab in our DFT code, with a search for lower electronic states, 2 runs (96 to 113 atoms): 161 to 372 s each on 16 vCPUs (AMD EPYC, Intel Xeon).", "optB88-vdW single point on a slab in our DFT code, with a search for lower electronic states, 2 runs (96 to 113 atoms): 31 to 56 s each on 16 vCPUs (AMD EPYC).", "RPBE single point on a slab in our DFT code, with a search for lower electronic states, 2 runs (96 to 113 atoms): 26 to 35 s each on 16 vCPUs (AMD EPYC).", "searches for saddles and their ends with a learned potential, and not DFT (113 atoms): 21 s on one shared H100.", "rev-vdW-DF2 force constants of an adsorbate by finite differences in our DFT code, 3 runs (113 atoms): 928 to 1,232 s each on 16 vCPUs (AMD EPYC, Intel Xeon)."]}